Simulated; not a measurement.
{"material": "amorphous Si₅₃B₃₃Zr₁₄ oxynitride with 37% N", "family": "silicate glasses and oxynitrides", "design": {"base": "Si", "second": "B", "second_percent": 33, "third": "Zr", "third_percent": 14, "fourth": null, "fourth_percent": 0, "nitrogen": 37}, "nominal_atomic_percent": {"B": 12.95, "N": 22.48, "O": 38.28, "Si": 20.8, "Zr": 5.49}, "method": "One cell of this glass, which learned potentials quenched from the melt and DFT then relaxed. One cell's values scatter about the glass's. Springs kept the hot anions from pairing. So fast a quench leaves more disorder than a real glass has, and the composition may really crystallise or unmix. VASP then calculated the cells in r²SCAN+rVV10 at one k-point, without spin. A cell counts as relaxed if no force is over 0.15 eV/Å. A learned potential proposes how the ions follow a strain or a field, and directions in which it slides are pinned. That can leave one cell's modulus a fifth too high. The moduli are Voigt's averages, an upper bound. Neighbours are counted within 1.32 times the cation's usual distance to its three nearest anions, and their means are over the cations. The mean bond length averages each kind of bond's median. The formation energy is from the elements' crystals and molecules, whose runs had their own cutoff and k-meshes, with no correction. The electrons' responses are plain r²SCAN's. The spectrum is of independent electrons on a finer mesh, with the empty bands raised by HSE06's shift. Tauc's line is fitted where α is 30,000 to 100,000 per cm, and no gap is given where it ends well below the cells' lowest transitions. The index is at 633 nm, from ε∞ in a finite field, with that spectrum's dispersion.", "check_against_measurements": {"summary": "Against measurements on dense films and bulk glasses of oxides and oxynitrides, this method's mean error, and its root-mean-square error in a change, were: density 1% low and 5% (45 cases); Young's modulus 18% low and 21% (29 cases); index 1% high and 3% (34 cases); dielectric constant κ 3% low and 37% (76 cases); Tauc gap 13% low and 23% (31 cases, and 1 with no value). Over amorphous materials of all sorts, they were 1% high and 2% for 50 bond lengths, and 1% high and 13% for 53 coordination numbers. No formation energy or thermal conductivity was compared.", "properties": {"density": {"bar": "met", "least_change_taken_as_resolved": "12%"}, "Young's modulus": {"bar": "missed, with an error in a change of 21% (23% among films), against a bar of 11% and 64% for predicting no change", "least_change_taken_as_resolved": "26%"}, "refractive index": {"bar": "missed, with an error in a change of 4.1% among films, against a bar of 3.5% and 19% for predicting no change", "least_change_taken_as_resolved": "7%"}, "dielectric constant κ": {"bar": "missed, with an error in a change of 37% (45% among films), against a bar of 15% and 90% for predicting no change", "least_change_taken_as_resolved": "57%"}, "Tauc gap": {"bar": "missed, with an error in a change of 23%, against a bar of 9% and 39% for predicting no change", "least_change_taken_as_resolved": "26%"}, "mean bond length": {"bar": "missed, with an error in a change of 2.7% among films, against a bar of 2% and 22% for predicting no change", "least_change_taken_as_resolved": "4%"}, "mean coordination number": {"bar": "missed, with an error in a change of 13% (15% among films), against a bar of 10% and 69% for predicting no change", "least_change_taken_as_resolved": "17%"}}}, "caution": "Some of these results are doubtful; see the notes after them.", "atoms_in_the_cell": {"B": 13, "N": 23, "O": 39, "Si": 21, "Zr": 6}, "density_g_per_cm3": 2.862, "youngs_modulus_gpa": 86.9, "mean_coordination": 3.85, "mean_bond_length_angstrom": 1.709, "formation_energy_ev_per_atom": -2.182, "bulk_modulus_gpa": 62.816, "shear_modulus_gpa": 34.228, "failures": [], "structure_from_the_learned_potential": {"cubic_cell_side_angstrom": 10.891, "positions_angstrom": {"B": [[3.849, 9.128, 0.21], [2.801, 2.424, 2.352], [5.104, 10.678, 1.7], [10.5, 5.762, 3.285], [1.055, 1.978, 7.063], [3.892, 8.881, 6.169], [6.326, 3.364, 1.857], [8.033, 3.507, 5.525], [9.403, 8.555, 0.273], [2.211, 10.579, 6.81], [0.651, 6.427, 9.201], [9.892, 0.89, 7.576], [7.659, 0.936, 8.84]], "N": [[2.494, 1.246, 3.208], [9.69, 6.931, 3.58], [10.875, 1.818, 8.049], [5.552, 6.553, 7.316], [4.078, 3.095, 5.025], [1.041, 7.48, 5.457], [3.306, 7.817, 0.594], [1.261, 3.092, 6.161], [8.681, 4.675, 0.519], [8.817, 0.238, 8.286], [9.299, 3.55, 5.664], [1.418, 6.872, 8.248], [3.367, 10.193, 6.037], [0.32, 5.088, 4.405], [5.346, 5.747, 4.625], [6.689, 10.742, 9.081], [0.069, 5.412, 1.959], [9.462, 9.006, 5.481], [5.764, 4.147, 2.883], [7.659, 8.332, 7.837], [4.084, 5.328, 9.76], [4.026, 9.827, 1.484], [9.04, 7.254, 0.845]], "O": [[3.458, 3.841, 7.65], [4.872, 7.533, 2.911], [4.606, 1.509, 9.617], [9.445, 6.77, 6.378], [7.953, 9.064, 2.529], [5.078, 5.897, 1.206], [1.86, 2.645, 9.822], [2.373, 6.131, 3.271], [7.163, 6.464, 2.438], [6.749, 3.43, 5.412], [10.022, 0.672, 6.24], [3.605, 2.431, 1.257], [8.869, 0.591, 0.831], [8.757, 9.063, 10.101], [7.207, 2.269, 2.053], [2.044, 1.012, 7.013], [10.248, 2.692, 10.603], [5.894, 0.224, 0.676], [2.669, 5.336, 5.87], [10.889, 2.374, 3.892], [3.231, 7.924, 6.954], [2.756, 8.94, 3.499], [7.526, 5.723, 9.033], [0.392, 10.663, 4.254], [6.152, 7.509, 9.999], [1.298, 9.613, 7.274], [4.251, 9.718, 9.943], [6.256, 3.699, 0.477], [0.29, 0.76, 1.876], [4.947, 8.47, 5.45], [10.858, 5.966, 10.161], [7.224, 7.526, 5.293], [0.368, 0.363, 10.238], [5.515, 0.075, 3.006], [8.686, 0.364, 4.054], [7.59, 2.202, 9.274], [10.38, 9.301, 0.882], [2.521, 5.241, 0.801], [2.046, 3.536, 2.661]], "Si": [[10.243, 7.496, 5.128], [5.304, 0.112, 9.967], [2.94, 3.612, 6.085], [3.761, 6.188, 0.273], [8.011, 9.682, 8.803], [6.678, 7.027, 8.535], [5.733, 7.0, 5.672], [8.346, 8.002, 6.349], [1.727, 5.031, 2.185], [0.413, 1.922, 9.69], [3.638, 8.322, 2.286], [10.843, 3.512, 5.078], [8.428, 7.517, 2.485], [9.824, 10.58, 5.006], [1.578, 8.029, 6.999], [0.793, 1.087, 3.356], [10.435, 0.032, 0.684], [5.401, 3.99, 4.571], [1.694, 6.034, 4.779], [9.912, 5.751, 0.645], [5.594, 5.981, 2.886]], "Zr": [[3.622, 10.675, 4.005], [3.662, 5.848, 7.886], [8.305, 2.703, 0.18], [7.634, 0.201, 2.469], [6.962, 5.764, 0.072], [3.685, 3.145, 10.234]]}}, "structure_relaxed_by_dft": {"cubic_cell_side_angstrom": 10.887, "positions_angstrom": {"B": [[3.835, 9.129, 0.211], [2.811, 2.423, 2.358], [5.091, 10.677, 1.71], [10.483, 5.753, 3.268], [1.057, 1.988, 7.074], [3.88, 8.874, 6.152], [6.314, 3.348, 1.86], [8.041, 3.539, 5.559], [9.416, 8.54, 0.279], [2.203, 10.578, 6.819], [0.615, 6.414, 9.172], [9.899, 0.902, 7.586], [7.679, 0.929, 8.849]], "N": [[2.491, 1.253, 3.209], [9.677, 6.924, 3.567], [10.878, 1.83, 8.065], [5.554, 6.567, 7.306], [4.091, 3.084, 5.018], [1.048, 7.48, 5.441], [3.285, 7.818, 0.591], [1.263, 3.093, 6.162], [8.642, 4.667, 0.525], [8.833, 0.23, 8.29], [9.307, 3.562, 5.721], [1.404, 6.872, 8.24], [3.351, 10.184, 6.039], [0.315, 5.089, 4.393], [5.34, 5.752, 4.616], [6.709, 10.73, 9.099], [0.054, 5.398, 1.942], [9.47, 9.012, 5.475], [5.775, 4.142, 2.888], [7.667, 8.329, 7.832], [4.104, 5.348, 9.744], [4.024, 9.818, 1.489], [9.04, 7.24, 0.842]], "O": [[3.473, 3.844, 7.638], [4.863, 7.535, 2.902], [4.625, 1.508, 9.614], [9.455, 6.773, 6.37], [7.942, 9.056, 2.509], [5.04, 5.869, 1.215], [1.888, 2.64, 9.836], [2.365, 6.13, 3.241], [7.146, 6.463, 2.417], [6.754, 3.47, 5.438], [10.021, 0.698, 6.243], [3.632, 2.428, 1.269], [8.864, 0.567, 0.824], [8.786, 9.047, 10.092], [7.205, 2.257, 2.055], [2.047, 1.019, 7.025], [10.256, 2.693, 10.626], [5.893, 0.223, 0.688], [2.668, 5.327, 5.846], [10.871, 2.391, 3.894], [3.225, 7.906, 6.94], [2.728, 8.942, 3.494], [7.503, 5.708, 9.031], [0.414, 10.672, 4.276], [6.147, 7.513, 9.997], [1.289, 9.606, 7.286], [4.25, 9.722, 9.941], [6.229, 3.671, 0.472], [0.279, 0.763, 1.894], [4.944, 8.476, 5.435], [10.82, 5.939, 10.129], [7.224, 7.53, 5.286], [0.386, 0.366, 10.25], [5.508, 0.07, 3.02], [8.699, 0.367, 4.038], [7.604, 2.203, 9.269], [10.391, 9.289, 0.897], [2.494, 5.237, 0.766], [2.056, 3.54, 2.652]], "Si": [[10.246, 7.497, 5.11], [5.317, 0.107, 9.972], [2.946, 3.601, 6.074], [3.742, 6.192, 0.263], [8.027, 9.672, 8.804], [6.675, 7.029, 8.527], [5.73, 7.009, 5.661], [8.351, 8.006, 6.341], [1.713, 5.022, 2.161], [0.433, 1.929, 9.706], [3.614, 8.314, 2.289], [10.835, 3.525, 5.089], [8.419, 7.504, 2.475], [9.832, 10.592, 5.013], [1.57, 8.023, 6.993], [0.793, 1.103, 3.368], [10.438, 0.026, 0.695], [5.406, 3.994, 4.573], [1.692, 6.032, 4.757], [9.893, 5.733, 0.627], [5.58, 5.98, 2.88]], "Zr": [[3.612, 10.673, 4.012], [3.668, 5.85, 7.867], [8.305, 2.695, 0.178], [7.625, 0.185, 2.463], [6.921, 5.749, 0.065], [3.723, 3.147, 10.25]]}}, "notes_on_the_results": {"known_limit": "Over the 6 cells of amorphous Si₅₃B₃₃Zr₁₄ oxynitride with 37% N, 11 of the 79 B atoms have only two neighbours. The learned potential's fast quench often leaves such atoms, so boron's coordination here, and the properties that depend on it, needn't be a real glass's."}, "run_times": ["melt and quench on the learned potential PET-MAD-S 1.6 (with VASP's single points, to correct its pressure), 6 runs (99 to 102 atoms): 6,451 to 6,958 s each on 4 vCPUs (AMD EPYC).", "r²SCAN+rVV10 relaxation in VASP, 6 runs (99 to 102 atoms): 346 to 1,730 s each on 16 vCPUs (AMD EPYC, Intel Xeon).", "r²SCAN response to a field in VASP, 4 runs (99 to 102 atoms): 1,110 to 3,690 s each on 16 vCPUs (AMD EPYC, Intel Xeon).", "r²SCAN+rVV10 force constants in VASP, 4 runs (99 to 102 atoms): 607 to 1,785 s each on 16 vCPUs (AMD EPYC, Intel Xeon).", "r²SCAN+rVV10 elastic constants in VASP, 6 runs (99 to 102 atoms): 600 to 1,583 s each on 16 vCPUs (AMD EPYC, Intel Xeon).", "HSE06 levels in VASP, 4 runs (99 to 102 atoms): 147 to 277 s each on 16 vCPUs (AMD EPYC, Intel Xeon).", "r²SCAN optical spectrum in VASP, 4 runs (99 to 102 atoms): 580 to 742 s each on 16 vCPUs (AMD EPYC, Intel Xeon)."]}